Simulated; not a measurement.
{"formula": "BaSnF6", "space_group": "R-3", "property": "elastic stiffness", "method": {"name": "r²SCAN, from the stresses under strains of about 1% with the atoms relaxed, at 0 K", "program": "dft", "known_error": "In our tests of r²SCAN on semiconductors and insulators without moments, the bulk modulus was typically 6% from the measured one (167 crystals), and the shear modulus 4%, mostly too high (57)."}, "notes": ["The constants are the independent ones, in Voigt's notation, with x along a and y in the plane of a and b.", "The first three moduli are a polycrystal's, as Hill's means of Reuss's and Voigt's bounds, and they give the sound speeds and the Debye temperature. The hydrostatic bulk modulus is a single crystal's, in the limit of zero pressure. The minimum conductivity is Cahill's estimate of what vibrations alone would carry in the same solid fully disordered, at high temperature, and isn't the crystal's.", "An elastically stable crystal can still have unstable vibrations.", "The values leave out spin–orbit coupling.", "The remaining notes are on the crystal's structure and ground state.", "The gap of a halide in r²SCAN is typically 25 to 35% too narrow, by our tests."], "structure": {"cell": {"a": 7.407, "c": 7.383}, "sites": [["Ba", "3a", 0, 0, 0], ["Sn", "3b", 0, 0, 0.5], ["F", "18f", 0.0669, 0.2346, 0.6657]], "relaxed_in": "r²SCAN", "starting_structure": "a calculated one from the Materials Project"}, "values": {"bulk_modulus_GPa": 43.0, "shear_modulus_GPa": 26.3, "young_modulus_GPa": 65.6, "poisson_ratio": 0.25, "elastically_stable": true, "elastic_constants_GPa": {"C11": 83.8, "C12": 23.0, "C13": 15.6, "C33": 112, "C44": 17.6, "C14": -2.3, "C15": -0.7}, "density_g_per_cm3": 5.25, "hydrostatic_bulk_modulus_GPa": 42.7, "bulk_modulus_bounds_GPa": [42.7, 43.2], "shear_modulus_bounds_GPa": [24.5, 28.2], "universal_anisotropy_index": 0.77, "bulk_over_shear_modulus": 1.63, "young_moduli_along_x_y_z_GPa": [75.8, 75.8, 108], "linear_compressibilities_along_x_y_z_per_TPa": [8.4, 8.4, 6.56], "longitudinal_sound_speed_km_per_s": 3.85, "transverse_sound_speed_km_per_s": 2.24, "mean_sound_speed_km_per_s": 2.48, "debye_temperature_K": 302, "minimum_lattice_thermal_conductivity_W_per_m_K": 0.78}, "ground_state": {"method": "r²SCAN", "program": "dft", "energy_above_hull_meV_per_atom": 0, "magnetic_order": "none"}, "run_times": {"this_property": ["r²SCAN relaxation in a fixed cell for the elastic constants, 4 runs (8 atoms, 160 k-points): from 8 s (4 steps) to 12 s (3 steps) on 16 vCPUs (AMD EPYC), summing to 39 s.", "r²SCAN relaxation in a fixed cell for the elastic constants (8 atoms, 160 k-points, 1 step): 10 s on 4 vCPUs (AMD EPYC).", "Together these used 11 vCPU-minutes."]}}